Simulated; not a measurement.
{"series": "Selective deposition: each inhibitor on amorphous MoO₃ with 4.1 OH per nm² (a model of molybdenum's native oxide)", "what_changes": "the inhibitor", "about": "These values are gathered from the members' own records, and the series may have further members that aren't given here. A pair of members is compared in the methods that have both. The methods disagree on it if two put it in opposite orders, each by more than any stated margin, and it's otherwise too close to tell if one is within that margin. Signs are counted likewise. A percentage is null where the mean size is within the margin. Agreement between methods doesn't show that they're right.", "quantities": [{"quantity": "the whole molecule's adsorption energy, in eV", "methods_and_checks": ["Plane-wave PAW DFT on slabs in the DFT code. Learned potentials proposed the structures, r²SCAN+rVV10 converged them, and any other method is a single point on those. Energies have no zero-point terms. The fastest of the searched reactions is taken for each member, by transition-state theory at 250 °C and 10 Pa, so its sort can change along the series. No rate can exceed the gas's collisions with a site. A star marks what is bound to the surface, and an amorphous face is one small patch, whose sites may not be typical. A product can fall back until its by-product leaves, or until a further step uses it up, which is assumed to take a second. An H atom that splits off an arriving molecule on a metal is assumed not to return. This method's transition states missed our check against measurements: r²SCAN+rVV10 put 18 of 19, mostly of small molecules on silicon and metals, lower against the gas than experiments do, and was off by 0.38 eV on average (76% of their mean size, or 3.7 decades in a rate at 250 °C), and rev-vdW-DF2 by 0.30 eV (59%). A second check judged r²SCAN+rVV10's mean errors by pass marks that we fixed beforehand. Its measurements are mostly of small molecules, and its desorptions mostly of weakly bound ones, near 200 K. The 55 free-energy barriers to desorption from metals were 22% off, mostly too high, which passes, but is no better than guessing one value for all (rev-vdW-DF2 was 30% off, mostly too low, and misses). Without Au and Ag r²SCAN+rVV10's error is 32%, which would miss. The 31 on bare oxides and graphite were 18% off, which passes (rev-vdW-DF2 was 29% off, and misses). The 20 prefactors of desorption were 1.5 decades off, mostly too high, which only just passes, but is no better than guessing one value for all. The 16 free-energy barriers to a first reaction on metals were 26% off, mostly too low, which misses (rev-vdW-DF2 was 26% off, mostly too low, and misses). The 14 free-energy barriers to a layer's decomposition on metals were 51% off, mostly too high, which misses, and is no better than guessing one value for all (rev-vdW-DF2 was 50% off, and misses). The worst was four times too high, in a perfect layer that left its fragments no free site, and 3 more layers gave no value. The 10 chances that a precursor reacts at a collision were 4.2 decades off, too high in 8, which misses, and is no better than guessing one value for all (rev-vdW-DF2 was 4.0 decades off, too high in 8, and misses). About half of those references are our estimates from the dose that saturates a face, whereas the calculation is for its best site. The 12 chances that H₂ or CH₄ reacts at a collision with a metal were 1.6 decades off, too high in 12, which passes (rev-vdW-DF2 was 1.0 decades off, too high in 10, and passes). The 43 full layers' densities were 27% off, which misses. On metals the outcome was right for 42 of 43 molecules that react on heating, and 18 of 27 that leave whole, which misses. Another 5 of its slowest cases hadn't ended. No rate was checked for a precursor of Mo, Ru or Hf, on a native oxide, or for any precursor on a layer. These are calculated steps on ideal slabs, and no forecast of whether or where a film grows, even where the methods agree. A rule that we built on such steps called 22 of 50 published cases of selective deposition rightly (44%), where always saying “no selectivity” gets 25."], "members": [{"member": "AcOH [acetic acid]", "note": "D3's coefficients for Mo switch near these structures, by a step of about 0.17 eV for each such atom, so HSE06-D3(BJ)'s values are less sure.", "r²SCAN+rVV10": -1.16, "optB88-vdW": -1.15, "HSE06-D3(BJ)": -0.92, "ωB97M-V": -1.0}, {"member": "BuPO₃H₂ [butylphosphonic acid]", "note": "D3's coefficients for Mo switch near these structures, by a step of about 0.17 eV for each such atom, so HSE06-D3(BJ)'s values are less sure.", "r²SCAN+rVV10": -1.81, "rev-vdW-DF2": -1.67, "optB88-vdW": -1.88, "ωB97M-V": -1.63}, {"member": "BuSH [butanethiol]", "note": "D3's coefficients for Mo switch near these structures, by a step of about 0.18 eV for each such atom, so HSE06-D3(BJ)'s values are less sure.", "r²SCAN+rVV10": -0.9, "rev-vdW-DF2": -0.82, "optB88-vdW": -1.03, "HSE06-D3(BJ)": -0.83}, {"member": "EtOH [ethanol]", "note": "D3's coefficients for Mo switch near these structures, by a step of about 0.17 eV for each such atom, so HSE06-D3(BJ)'s values are less sure.", "r²SCAN+rVV10": -1.16, "rev-vdW-DF2": -1.1, "optB88-vdW": -1.2, "HSE06-D3(BJ)": -1.07, "ωB97M-V": -1.02}, {"member": "Hacac [acetylacetone (enol)]", "note": "D3's coefficients for Mo switch near these structures, by a step of about 0.17 eV for each such atom, so HSE06-D3(BJ)'s values are less sure.", "r²SCAN+rVV10": -1.12, "rev-vdW-DF2": -0.87, "optB88-vdW": -1.15, "HSE06-D3(BJ)": -0.68, "ωB97M-V": -1.01}, {"member": "Si(nPr)(OMe)₃ [trimethoxy(propyl)silane]", "note": "D3's coefficients for Mo switch near these structures, by a step of about 0.18 eV for each such atom, so HSE06-D3(BJ)'s values are less sure.", "r²SCAN+rVV10": -1.1, "rev-vdW-DF2": -0.98, "optB88-vdW": -1.21, "HSE06-D3(BJ)": -1.09}, {"member": "SiMe₂(NMe₂)₂ [bis(dimethylamino)dimethylsilane]", "note": "In r²SCAN+rVV10 both the bound molecule and the face have gained spin, so an electron has probably moved between them, and the binding includes that. The bound molecule is an ion, with a Bader charge of +1.0 e and no bond to the face. D3's coefficients for Mo switch near these structures, by a step of about 0.17 eV for each such atom, so HSE06-D3(BJ)'s values are less sure.", "r²SCAN+rVV10": -1.33, "rev-vdW-DF2": -1.08, "optB88-vdW": -1.41, "HSE06-D3(BJ)": -1.41}, {"member": "SiMe₃(NMe₂) [(dimethylamino)trimethylsilane]", "note": "In r²SCAN+rVV10 both the bound molecule and the face have gained spin, so an electron has probably moved between them, and the binding includes that. The bound molecule is an ion, with a Bader charge of +0.9 e and no bond to the face. The search for poses also met a reacted state at about -2.8 eV in r²SCAN+rVV10, below the bound molecule and every product on the surface that is given. No path to it is given, so the molecule may be held more firmly than these values and rates suggest. D3's coefficients for Mo switch near these structures, by a step of about 0.17 eV for each such atom, so HSE06-D3(BJ)'s values are less sure.", "r²SCAN+rVV10": -1.09, "rev-vdW-DF2": -0.82, "optB88-vdW": -1.12, "HSE06-D3(BJ)": -1.23}, {"member": "aniline", "note": "In r²SCAN+rVV10 both the bound molecule and the face have gained spin, so an electron has probably moved between them, and the binding includes that. The bound molecule is an ion, with a Bader charge of +0.9 e and no bond to the face. D3's coefficients for Mo switch near these structures, by a step of about 0.18 eV for each such atom, so HSE06-D3(BJ)'s values are less sure.", "r²SCAN+rVV10": -1.13, "rev-vdW-DF2": -0.85, "optB88-vdW": -1.13, "HSE06-D3(BJ)": -1.36}, {"member": "butanal", "note": "D3's coefficients for Mo switch near these structures, by a step of about 0.17 eV for each such atom, so HSE06-D3(BJ)'s values are less sure.", "r²SCAN+rVV10": -1.07, "rev-vdW-DF2": -0.98, "optB88-vdW": -1.16, "HSE06-D3(BJ)": -0.93, "ωB97M-V": -0.99}, {"member": "hexyne [3-hexyne]", "note": "D3's coefficients for Mo switch near these structures, by a step of about 0.18 eV for each such atom, so HSE06-D3(BJ)'s values are less sure.", "r²SCAN+rVV10": -0.59, "rev-vdW-DF2": -0.5, "optB88-vdW": -0.71, "HSE06-D3(BJ)": -0.68}, {"member": "pyridine", "note": "D3's coefficients for Mo switch near these structures, by a step of about 0.18 eV for each such atom, so HSE06-D3(BJ)'s values are less sure.", "r²SCAN+rVV10": -0.9, "rev-vdW-DF2": -0.87, "optB88-vdW": -0.99, "HSE06-D3(BJ)": -0.96}]}, {"quantity": "the energy of the fastest reaction's top, from the reactants, in eV", "methods_and_checks": ["Plane-wave PAW DFT on slabs in the DFT code. Learned potentials proposed the structures, r²SCAN+rVV10 converged them, and any other method is a single point on those. Energies have no zero-point terms. The fastest of the searched reactions is taken for each member, by transition-state theory at 250 °C and 10 Pa, so its sort can change along the series. No rate can exceed the gas's collisions with a site. A star marks what is bound to the surface, and an amorphous face is one small patch, whose sites may not be typical. A product can fall back until its by-product leaves, or until a further step uses it up, which is assumed to take a second. An H atom that splits off an arriving molecule on a metal is assumed not to return. This method's transition states missed our check against measurements: r²SCAN+rVV10 put 18 of 19, mostly of small molecules on silicon and metals, lower against the gas than experiments do, and was off by 0.38 eV on average (76% of their mean size, or 3.7 decades in a rate at 250 °C), and rev-vdW-DF2 by 0.30 eV (59%). A second check judged r²SCAN+rVV10's mean errors by pass marks that we fixed beforehand. Its measurements are mostly of small molecules, and its desorptions mostly of weakly bound ones, near 200 K. The 55 free-energy barriers to desorption from metals were 22% off, mostly too high, which passes, but is no better than guessing one value for all (rev-vdW-DF2 was 30% off, mostly too low, and misses). Without Au and Ag r²SCAN+rVV10's error is 32%, which would miss. The 31 on bare oxides and graphite were 18% off, which passes (rev-vdW-DF2 was 29% off, and misses). The 20 prefactors of desorption were 1.5 decades off, mostly too high, which only just passes, but is no better than guessing one value for all. The 16 free-energy barriers to a first reaction on metals were 26% off, mostly too low, which misses (rev-vdW-DF2 was 26% off, mostly too low, and misses). The 14 free-energy barriers to a layer's decomposition on metals were 51% off, mostly too high, which misses, and is no better than guessing one value for all (rev-vdW-DF2 was 50% off, and misses). The worst was four times too high, in a perfect layer that left its fragments no free site, and 3 more layers gave no value. The 10 chances that a precursor reacts at a collision were 4.2 decades off, too high in 8, which misses, and is no better than guessing one value for all (rev-vdW-DF2 was 4.0 decades off, too high in 8, and misses). About half of those references are our estimates from the dose that saturates a face, whereas the calculation is for its best site. The 12 chances that H₂ or CH₄ reacts at a collision with a metal were 1.6 decades off, too high in 12, which passes (rev-vdW-DF2 was 1.0 decades off, too high in 10, and passes). The 43 full layers' densities were 27% off, which misses. On metals the outcome was right for 42 of 43 molecules that react on heating, and 18 of 27 that leave whole, which misses. Another 5 of its slowest cases hadn't ended. No rate was checked for a precursor of Mo, Ru or Hf, on a native oxide, or for any precursor on a layer. These are calculated steps on ideal slabs, and no forecast of whether or where a film grows, even where the methods agree. A rule that we built on such steps called 22 of 50 published cases of selective deposition rightly (44%), where always saying “no selectivity” gets 25."], "members": [{"member": "AcOH [acetic acid]", "note": "OH* + AcOH → OAc* + H₂O. Another proposed path, which might be lower, came to nothing in DFT. In r²SCAN+rVV10 its products lie 0.50 eV above that top, which can matter more to its rate. D3's coefficients for Mo switch near these structures, by a step of about 0.17 eV for each such atom, so HSE06-D3(BJ)'s values are less sure.", "r²SCAN+rVV10": -0.49, "rev-vdW-DF2": -0.36, "optB88-vdW": -0.48, "HSE06-D3(BJ)": -0.3, "ωB97M-V": -0.37}, {"member": "BuPO₃H₂ [butylphosphonic acid]", "note": "OH* + BuPO₃H₂ → O₂P(OH)Bu* + H₂O. A path with no barrier was found. Its path starts from a shallow minimum 0.39 eV above the bound molecule in r²SCAN+rVV10, so a molecule that has settled needs at least that much. Its rate has the by-product leave before the product takes its settled form, which has more bonds to the face. If the two go together, the reaction may last more readily than its rate says, by up to 2.0 decades in r²SCAN+rVV10 at 250 °C. D3's coefficients for Mo switch near these structures, by a step of about 0.17 eV for each such atom, so HSE06-D3(BJ)'s values are less sure."}, {"member": "BuSH [butanethiol]", "note": "OH* + BuSH → SBu* + H₂O. Its saddle is DFT's version of a proposed path's top, and wasn't joined to the reactants and the product, so a higher one may lie on the way. Another path is quicker, but mostly turns back (OH* + BuSH → SBu* + H₂O). D3's coefficients for Mo switch near these structures, by a step of about 0.18 eV for each such atom, so HSE06-D3(BJ)'s values are less sure.", "r²SCAN+rVV10": 0.25, "rev-vdW-DF2": 0.18, "optB88-vdW": 0.04, "HSE06-D3(BJ)": 0.09, "ωB97M-V": 0.54}, {"member": "EtOH [ethanol]", "note": "OH* + EtOH → OEt* + H₂O. D3's coefficients for Mo switch near these structures, by a step of about 0.17 eV for each such atom, so HSE06-D3(BJ)'s values are less sure.", "r²SCAN+rVV10": -0.2, "rev-vdW-DF2": -0.17, "optB88-vdW": -0.26, "HSE06-D3(BJ)": -0.15, "ωB97M-V": 0.02}, {"member": "Hacac [acetylacetone (enol)]", "note": "OH* + Hacac → acac* + H₂O. Its rate, and any one energy for its whole equation, let the by-product leave as the product takes its settled form, which has more bonds to the face. No barrier to that was searched for, so the rate is an upper limit. In r²SCAN+rVV10 its products lie 0.28 eV above that top, which can matter more to its rate. D3's coefficients for Mo switch near these structures, by a step of about 0.17 eV for each such atom, so HSE06-D3(BJ)'s values are less sure.", "r²SCAN+rVV10": -0.54, "rev-vdW-DF2": -0.43, "optB88-vdW": -0.67, "HSE06-D3(BJ)": -0.51}, {"member": "Si(nPr)(OMe)₃ [trimethoxy(propyl)silane]", "note": "O–H* + Si(nPr)(OMe)₃ → O–Si(nPr)(OMe)₂* + MeOH. Another proposed path, which might be lower, came to nothing in DFT. Another reaction is quicker, but mostly turns back (Si(nPr)(OMe)₃ → Si(nPr)(OMe)₂* + OMe*). D3's coefficients for Mo switch near these structures, by a step of about 0.18 eV for each such atom, so HSE06-D3(BJ)'s values are less sure.", "rev-vdW-DF2": 0.0, "optB88-vdW": -0.3, "HSE06-D3(BJ)": -0.18}, {"member": "SiMe₂(NMe₂)₂ [bis(dimethylamino)dimethylsilane]", "note": "SiMe₂(NMe₂)₂ → SiC₆H₁₈N₂(H)*, with what it took from the face in brackets. A path with no barrier was found. In r²SCAN+rVV10 both the bound molecule and the face have gained spin, so an electron has probably moved between them, and the binding includes that. The bound molecule is an ion, with a Bader charge of +1.0 e and no bond to the face. D3's coefficients for Mo switch near these structures, by a step of about 0.17 eV for each such atom, so HSE06-D3(BJ)'s values are less sure."}, {"member": "SiMe₃(NMe₂) [(dimethylamino)trimethylsilane]", "note": "O–H* + SiMe₃(NMe₂) → O–SiMe₃* + HNMe₂. Its top is no saddle, but a structure on the way that stands in for one, so it's rough. In r²SCAN+rVV10 both the bound molecule and the face have gained spin, so an electron has probably moved between them, and the binding includes that. The bound molecule is an ion, with a Bader charge of +0.9 e and no bond to the face. The search for poses also met a reacted state at about -2.8 eV in r²SCAN+rVV10, below the bound molecule and every product on the surface that is given. No path to it is given, so the molecule may be held more firmly than these values and rates suggest. D3's coefficients for Mo switch near these structures, by a step of about 0.17 eV for each such atom, so HSE06-D3(BJ)'s values are less sure.", "r²SCAN+rVV10": -0.62, "rev-vdW-DF2": -0.49, "optB88-vdW": -0.69, "HSE06-D3(BJ)": -0.38}, {"member": "aniline", "note": "aniline → C₆H₇N(H)*, with what it took from the face in brackets. A path with no barrier was found. In r²SCAN+rVV10 both the bound molecule and the face have gained spin, so an electron has probably moved between them, and the binding includes that. The bound molecule is an ion, with a Bader charge of +0.9 e and no bond to the face. D3's coefficients for Mo switch near these structures, by a step of about 0.18 eV for each such atom, so HSE06-D3(BJ)'s values are less sure."}, {"member": "butanal", "note": "O–H* + butanal → O–(butanal·H)*. Its top is no saddle, but a structure on the way that stands in for one, so it's rough. D3's coefficients for Mo switch near these structures, by a step of about 0.17 eV for each such atom, so HSE06-D3(BJ)'s values are less sure.", "r²SCAN+rVV10": -0.55, "rev-vdW-DF2": -0.48, "optB88-vdW": -0.64, "HSE06-D3(BJ)": -0.29, "ωB97M-V": -0.25}, {"member": "hexyne [3-hexyne]", "note": "O–H* + hexyne → O–(hexyne·H)*. D3's coefficients for Mo switch near these structures, by a step of about 0.18 eV for each such atom, so HSE06-D3(BJ)'s values are less sure.", "rev-vdW-DF2": 0.22, "optB88-vdW": -0.05, "HSE06-D3(BJ)": 0.22}, {"member": "pyridine", "note": "pyridine → C₅H₅N(H)*, with what it took from the face in brackets. A path with no barrier was found. D3's coefficients for Mo switch near these structures, by a step of about 0.18 eV for each such atom, so HSE06-D3(BJ)'s values are less sure."}]}, {"quantity": "the fastest reaction's barrier from the bound molecule, in eV", "methods_and_checks": ["Plane-wave PAW DFT on slabs in the DFT code. Learned potentials proposed the structures, r²SCAN+rVV10 converged them, and any other method is a single point on those. Energies have no zero-point terms. The fastest of the searched reactions is taken for each member, by transition-state theory at 250 °C and 10 Pa, so its sort can change along the series. No rate can exceed the gas's collisions with a site. A star marks what is bound to the surface, and an amorphous face is one small patch, whose sites may not be typical. A product can fall back until its by-product leaves, or until a further step uses it up, which is assumed to take a second. An H atom that splits off an arriving molecule on a metal is assumed not to return. This method's transition states missed our check against measurements: r²SCAN+rVV10 put 18 of 19, mostly of small molecules on silicon and metals, lower against the gas than experiments do, and was off by 0.38 eV on average (76% of their mean size, or 3.7 decades in a rate at 250 °C), and rev-vdW-DF2 by 0.30 eV (59%). A second check judged r²SCAN+rVV10's mean errors by pass marks that we fixed beforehand. Its measurements are mostly of small molecules, and its desorptions mostly of weakly bound ones, near 200 K. The 55 free-energy barriers to desorption from metals were 22% off, mostly too high, which passes, but is no better than guessing one value for all (rev-vdW-DF2 was 30% off, mostly too low, and misses). Without Au and Ag r²SCAN+rVV10's error is 32%, which would miss. The 31 on bare oxides and graphite were 18% off, which passes (rev-vdW-DF2 was 29% off, and misses). The 20 prefactors of desorption were 1.5 decades off, mostly too high, which only just passes, but is no better than guessing one value for all. The 16 free-energy barriers to a first reaction on metals were 26% off, mostly too low, which misses (rev-vdW-DF2 was 26% off, mostly too low, and misses). The 14 free-energy barriers to a layer's decomposition on metals were 51% off, mostly too high, which misses, and is no better than guessing one value for all (rev-vdW-DF2 was 50% off, and misses). The worst was four times too high, in a perfect layer that left its fragments no free site, and 3 more layers gave no value. The 10 chances that a precursor reacts at a collision were 4.2 decades off, too high in 8, which misses, and is no better than guessing one value for all (rev-vdW-DF2 was 4.0 decades off, too high in 8, and misses). About half of those references are our estimates from the dose that saturates a face, whereas the calculation is for its best site. The 12 chances that H₂ or CH₄ reacts at a collision with a metal were 1.6 decades off, too high in 12, which passes (rev-vdW-DF2 was 1.0 decades off, too high in 10, and passes). The 43 full layers' densities were 27% off, which misses. On metals the outcome was right for 42 of 43 molecules that react on heating, and 18 of 27 that leave whole, which misses. Another 5 of its slowest cases hadn't ended. No rate was checked for a precursor of Mo, Ru or Hf, on a native oxide, or for any precursor on a layer. These are calculated steps on ideal slabs, and no forecast of whether or where a film grows, even where the methods agree. A rule that we built on such steps called 22 of 50 published cases of selective deposition rightly (44%), where always saying “no selectivity” gets 25."], "members": [{"member": "AcOH [acetic acid]", "note": "OH* + AcOH → OAc* + H₂O. Another proposed path, which might be lower, came to nothing in DFT. In r²SCAN+rVV10 its products lie 0.50 eV above that top, which can matter more to its rate. D3's coefficients for Mo switch near these structures, by a step of about 0.17 eV for each such atom, so HSE06-D3(BJ)'s values are less sure.", "r²SCAN+rVV10": 0.67, "rev-vdW-DF2": 0.68, "optB88-vdW": 0.67, "HSE06-D3(BJ)": 0.62, "ωB97M-V": 0.62}, {"member": "BuSH [butanethiol]", "note": "OH* + BuSH → SBu* + H₂O. Its saddle is DFT's version of a proposed path's top, and wasn't joined to the reactants and the product, so a higher one may lie on the way. Another path is quicker, but mostly turns back (OH* + BuSH → SBu* + H₂O). D3's coefficients for Mo switch near these structures, by a step of about 0.18 eV for each such atom, so HSE06-D3(BJ)'s values are less sure.", "r²SCAN+rVV10": 1.15, "rev-vdW-DF2": 1.0, "optB88-vdW": 1.07, "HSE06-D3(BJ)": 0.92}, {"member": "EtOH [ethanol]", "note": "OH* + EtOH → OEt* + H₂O. D3's coefficients for Mo switch near these structures, by a step of about 0.17 eV for each such atom, so HSE06-D3(BJ)'s values are less sure.", "r²SCAN+rVV10": 0.96, "rev-vdW-DF2": 0.93, "optB88-vdW": 0.94}, {"member": "Hacac [acetylacetone (enol)]", "note": "OH* + Hacac → acac* + H₂O. Its rate, and any one energy for its whole equation, let the by-product leave as the product takes its settled form, which has more bonds to the face. No barrier to that was searched for, so the rate is an upper limit. In r²SCAN+rVV10 its products lie 0.28 eV above that top, which can matter more to its rate. D3's coefficients for Mo switch near these structures, by a step of about 0.17 eV for each such atom, so HSE06-D3(BJ)'s values are less sure.", "r²SCAN+rVV10": 0.58, "rev-vdW-DF2": 0.44, "optB88-vdW": 0.48, "HSE06-D3(BJ)": 0.17}, {"member": "Si(nPr)(OMe)₃ [trimethoxy(propyl)silane]", "note": "O–H* + Si(nPr)(OMe)₃ → O–Si(nPr)(OMe)₂* + MeOH. Another proposed path, which might be lower, came to nothing in DFT. Another reaction is quicker, but mostly turns back (Si(nPr)(OMe)₃ → Si(nPr)(OMe)₂* + OMe*). D3's coefficients for Mo switch near these structures, by a step of about 0.18 eV for each such atom, so HSE06-D3(BJ)'s values are less sure.", "rev-vdW-DF2": 0.98}, {"member": "SiMe₃(NMe₂) [(dimethylamino)trimethylsilane]", "note": "O–H* + SiMe₃(NMe₂) → O–SiMe₃* + HNMe₂. Its top is no saddle, but a structure on the way that stands in for one, so it's rough. In r²SCAN+rVV10 both the bound molecule and the face have gained spin, so an electron has probably moved between them, and the binding includes that. The bound molecule is an ion, with a Bader charge of +0.9 e and no bond to the face. The search for poses also met a reacted state at about -2.8 eV in r²SCAN+rVV10, below the bound molecule and every product on the surface that is given. No path to it is given, so the molecule may be held more firmly than these values and rates suggest. D3's coefficients for Mo switch near these structures, by a step of about 0.17 eV for each such atom, so HSE06-D3(BJ)'s values are less sure.", "r²SCAN+rVV10": 0.47, "rev-vdW-DF2": 0.33, "optB88-vdW": 0.43, "HSE06-D3(BJ)": 0.86}, {"member": "butanal", "note": "O–H* + butanal → O–(butanal·H)*. Its top is no saddle, but a structure on the way that stands in for one, so it's rough. D3's coefficients for Mo switch near these structures, by a step of about 0.17 eV for each such atom, so HSE06-D3(BJ)'s values are less sure.", "r²SCAN+rVV10": 0.52, "rev-vdW-DF2": 0.49, "optB88-vdW": 0.51, "HSE06-D3(BJ)": 0.64, "ωB97M-V": 0.74}, {"member": "hexyne [3-hexyne]", "note": "O–H* + hexyne → O–(hexyne·H)*. D3's coefficients for Mo switch near these structures, by a step of about 0.18 eV for each such atom, so HSE06-D3(BJ)'s values are less sure.", "rev-vdW-DF2": 0.72, "optB88-vdW": 0.66, "HSE06-D3(BJ)": 0.9}]}, {"quantity": "the fastest reaction's effective free-energy barrier G at 250 °C and 10 Pa, in eV, such that its rate for a site is (kT/h) exp(−G/kT)", "methods_and_checks": ["Plane-wave PAW DFT on slabs in the DFT code. Learned potentials proposed the structures, r²SCAN+rVV10 converged them, and any other method is a single point on those. Energies have no zero-point terms. The fastest of the searched reactions is taken for each member, by transition-state theory at 250 °C and 10 Pa, so its sort can change along the series. No rate can exceed the gas's collisions with a site. A star marks what is bound to the surface, and an amorphous face is one small patch, whose sites may not be typical. A product can fall back until its by-product leaves, or until a further step uses it up, which is assumed to take a second. An H atom that splits off an arriving molecule on a metal is assumed not to return. This method's transition states missed our check against measurements: r²SCAN+rVV10 put 18 of 19, mostly of small molecules on silicon and metals, lower against the gas than experiments do, and was off by 0.38 eV on average (76% of their mean size, or 3.7 decades in a rate at 250 °C), and rev-vdW-DF2 by 0.30 eV (59%). A second check judged r²SCAN+rVV10's mean errors by pass marks that we fixed beforehand. Its measurements are mostly of small molecules, and its desorptions mostly of weakly bound ones, near 200 K. The 55 free-energy barriers to desorption from metals were 22% off, mostly too high, which passes, but is no better than guessing one value for all (rev-vdW-DF2 was 30% off, mostly too low, and misses). Without Au and Ag r²SCAN+rVV10's error is 32%, which would miss. The 31 on bare oxides and graphite were 18% off, which passes (rev-vdW-DF2 was 29% off, and misses). The 20 prefactors of desorption were 1.5 decades off, mostly too high, which only just passes, but is no better than guessing one value for all. The 16 free-energy barriers to a first reaction on metals were 26% off, mostly too low, which misses (rev-vdW-DF2 was 26% off, mostly too low, and misses). The 14 free-energy barriers to a layer's decomposition on metals were 51% off, mostly too high, which misses, and is no better than guessing one value for all (rev-vdW-DF2 was 50% off, and misses). The worst was four times too high, in a perfect layer that left its fragments no free site, and 3 more layers gave no value. The 10 chances that a precursor reacts at a collision were 4.2 decades off, too high in 8, which misses, and is no better than guessing one value for all (rev-vdW-DF2 was 4.0 decades off, too high in 8, and misses). About half of those references are our estimates from the dose that saturates a face, whereas the calculation is for its best site. The 12 chances that H₂ or CH₄ reacts at a collision with a metal were 1.6 decades off, too high in 12, which passes (rev-vdW-DF2 was 1.0 decades off, too high in 10, and passes). The 43 full layers' densities were 27% off, which misses. On metals the outcome was right for 42 of 43 molecules that react on heating, and 18 of 27 that leave whole, which misses. Another 5 of its slowest cases hadn't ended. No rate was checked for a precursor of Mo, Ru or Hf, on a native oxide, or for any precursor on a layer. These are calculated steps on ideal slabs, and no forecast of whether or where a film grows, even where the methods agree. A rule that we built on such steps called 22 of 50 published cases of selective deposition rightly (44%), where always saying “no selectivity” gets 25."], "members": [{"member": "AcOH [acetic acid]", "note": "OH* + AcOH → OAc* + H₂O. Another proposed path, which might be lower, came to nothing in DFT. In r²SCAN+rVV10 its products lie 0.50 eV above that top, which can matter more to its rate. In r²SCAN+rVV10 that rate is 10^3.0 s⁻¹. D3's coefficients for Mo switch near these structures, by a step of about 0.17 eV for each such atom, so HSE06-D3(BJ)'s values are less sure.", "rev-vdW-DF2": 1.12, "optB88-vdW": 1.02, "HSE06-D3(BJ)": 1.18, "ωB97M-V": 1.1}, {"member": "BuPO₃H₂ [butylphosphonic acid]", "note": "OH* + BuPO₃H₂ → O₂P(OH)Bu* + H₂O. A path with no barrier was found. Its path starts from a shallow minimum 0.39 eV above the bound molecule in r²SCAN+rVV10, so a molecule that has settled needs at least that much. Its rate has the by-product leave before the product takes its settled form, which has more bonds to the face. If the two go together, the reaction may last more readily than its rate says, by up to 2.0 decades in r²SCAN+rVV10 at 250 °C. In r²SCAN+rVV10 that rate is 10^1.6 s⁻¹. D3's coefficients for Mo switch near these structures, by a step of about 0.17 eV for each such atom, so HSE06-D3(BJ)'s values are less sure.", "rev-vdW-DF2": 1.16, "optB88-vdW": 1.09, "HSE06-D3(BJ)": 0.98, "ωB97M-V": 1.05}, {"member": "BuSH [butanethiol]", "note": "OH* + BuSH → SBu* + H₂O. Its saddle is DFT's version of a proposed path's top, and wasn't joined to the reactants and the product, so a higher one may lie on the way. Another path is quicker, but mostly turns back (OH* + BuSH → SBu* + H₂O). In r²SCAN+rVV10 that rate is 10^-3.7 s⁻¹. D3's coefficients for Mo switch near these structures, by a step of about 0.18 eV for each such atom, so HSE06-D3(BJ)'s values are less sure.", "rev-vdW-DF2": 1.67, "optB88-vdW": 1.53, "HSE06-D3(BJ)": 1.58}, {"member": "EtOH [ethanol]", "note": "OH* + EtOH → OEt* + H₂O. In r²SCAN+rVV10 that rate is 10^1.5 s⁻¹. D3's coefficients for Mo switch near these structures, by a step of about 0.17 eV for each such atom, so HSE06-D3(BJ)'s values are less sure.", "r²SCAN+rVV10": 1.2, "rev-vdW-DF2": 1.23, "optB88-vdW": 1.14, "HSE06-D3(BJ)": 1.25, "ωB97M-V": 1.42}, {"member": "Hacac [acetylacetone (enol)]", "note": "OH* + Hacac → acac* + H₂O. Its rate, and any one energy for its whole equation, let the by-product leave as the product takes its settled form, which has more bonds to the face. No barrier to that was searched for, so the rate is an upper limit. In r²SCAN+rVV10 its products lie 0.28 eV above that top, which can matter more to its rate. In r²SCAN+rVV10 that rate is 10^3.4 s⁻¹. D3's coefficients for Mo switch near these structures, by a step of about 0.17 eV for each such atom, so HSE06-D3(BJ)'s values are less sure.", "r²SCAN+rVV10": 1.0, "rev-vdW-DF2": 1.12, "optB88-vdW": 0.92, "HSE06-D3(BJ)": 1.02}, {"member": "Si(nPr)(OMe)₃ [trimethoxy(propyl)silane]", "note": "O–H* + Si(nPr)(OMe)₃ → O–Si(nPr)(OMe)₂* + MeOH. Another proposed path, which might be lower, came to nothing in DFT. Another reaction is quicker, but mostly turns back (Si(nPr)(OMe)₃ → Si(nPr)(OMe)₂* + OMe*). In r²SCAN+rVV10 that rate is 10^-3.3 s⁻¹. D3's coefficients for Mo switch near these structures, by a step of about 0.18 eV for each such atom, so HSE06-D3(BJ)'s values are less sure.", "rev-vdW-DF2": 1.89, "optB88-vdW": 1.59}, {"member": "SiMe₂(NMe₂)₂ [bis(dimethylamino)dimethylsilane]", "note": "SiMe₂(NMe₂)₂ → SiC₆H₁₈N₂(H)*, with what it took from the face in brackets. A path with no barrier was found. No value is given, since a reaction is crossed far faster than any lasts, so that the rate would rest on what happens next. In r²SCAN+rVV10 both the bound molecule and the face have gained spin, so an electron has probably moved between them, and the binding includes that. The bound molecule is an ion, with a Bader charge of +1.0 e and no bond to the face. D3's coefficients for Mo switch near these structures, by a step of about 0.17 eV for each such atom, so HSE06-D3(BJ)'s values are less sure."}, {"member": "SiMe₃(NMe₂) [(dimethylamino)trimethylsilane]", "note": "O–H* + SiMe₃(NMe₂) → O–SiMe₃* + HNMe₂. Its top is no saddle, but a structure on the way that stands in for one, so it's rough. In r²SCAN+rVV10 that rate is 10^2.3 s⁻¹. In r²SCAN+rVV10 both the bound molecule and the face have gained spin, so an electron has probably moved between them, and the binding includes that. The bound molecule is an ion, with a Bader charge of +0.9 e and no bond to the face. The search for poses also met a reacted state at about -2.8 eV in r²SCAN+rVV10, below the bound molecule and every product on the surface that is given. No path to it is given, so the molecule may be held more firmly than these values and rates suggest. D3's coefficients for Mo switch near these structures, by a step of about 0.17 eV for each such atom, so HSE06-D3(BJ)'s values are less sure.", "r²SCAN+rVV10": 1.11, "rev-vdW-DF2": 1.24, "optB88-vdW": 1.05, "HSE06-D3(BJ)": 1.36}, {"member": "aniline", "note": "aniline → C₆H₇N(H)*, with what it took from the face in brackets. A path with no barrier was found. No value is given, since a reaction is crossed far faster than any lasts, so that the rate would rest on what happens next. In r²SCAN+rVV10 both the bound molecule and the face have gained spin, so an electron has probably moved between them, and the binding includes that. The bound molecule is an ion, with a Bader charge of +0.9 e and no bond to the face. D3's coefficients for Mo switch near these structures, by a step of about 0.18 eV for each such atom, so HSE06-D3(BJ)'s values are less sure."}, {"member": "butanal", "note": "O–H* + butanal → O–(butanal·H)*. Its top is no saddle, but a structure on the way that stands in for one, so it's rough. No value is given, since a reaction is crossed far faster than any lasts, so that the rate would rest on what happens next. D3's coefficients for Mo switch near these structures, by a step of about 0.17 eV for each such atom, so HSE06-D3(BJ)'s values are less sure."}, {"member": "hexyne [3-hexyne]", "note": "O–H* + hexyne → O–(hexyne·H)*. In r²SCAN+rVV10 that rate is 10^-2.9 s⁻¹. D3's coefficients for Mo switch near these structures, by a step of about 0.18 eV for each such atom, so HSE06-D3(BJ)'s values are less sure.", "rev-vdW-DF2": 1.71, "optB88-vdW": 1.44, "HSE06-D3(BJ)": 1.71}, {"member": "pyridine", "note": "pyridine → C₅H₅N(H)*, with what it took from the face in brackets. A path with no barrier was found. No value is given, since a reaction is crossed far faster than any lasts, so that the rate would rest on what happens next. D3's coefficients for Mo switch near these structures, by a step of about 0.18 eV for each such atom, so HSE06-D3(BJ)'s values are less sure."}]}]}